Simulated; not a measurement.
{"formula": "TiOsSi", "space_group": "Ima2", "property": "plasma frequency and Fermi velocity", "method": {"name": "r²SCAN", "program": "The DFT code and BoltzTraP2 26.3.1", "known_error": "In our tests on 28 metals, its plasma frequencies missed the measured ones by 13% in the median and were mostly too high, most of all in the magnets Fe and FeSn, at 1.7 and 2.6 times the measured."}, "notes": ["BoltzTraP2 interpolated the bands from 140 irreducible k-points. The sums over the Fermi surface are at 300 K, without spin–orbit coupling. The plasma frequency is Drude's, unscreened. All electrons are taken to have one mean free path λ, which isn't calculated. Correlations that make electrons heavier are left out."], "caution": "The crystal's structure or ground state is in some doubt; see the notes after the results.", "structure": {"cell": {"a": 7.091, "b": 11.164, "c": 6.471}, "sites": [["Ti", "4b", 0.25, 0.0035, 0], ["Ti", "4b", 0.25, 0.2241, 0.3521], ["Ti", "4b", 0.25, 0.6961, 0.8777], ["Os", "4a", 0, 0, 0.3287], ["Os", "8c", 0.0358, 0.6269, 0.2075], ["Si", "4b", 0.25, 0.0322, 0.5905], ["Si", "8c", 0.0072, 0.6673, 0.579]], "relaxed_in": "r²SCAN", "starting_structure": "a calculated one from the Materials Project"}, "values": {"plasma_frequency_eV": 1.92, "rms_fermi_velocity_1e5_m_per_s": 2.64, "resistivity_times_mean_free_path_1e-16_ohm_m2": 38.8, "lowest_plasma_frequency_eV": 1.34, "highest_plasma_frequency_eV": 2.59, "resistivity_times_mean_free_path_along_best_axis_1e-16_ohm_m2": 22.9, "resistivity_times_mean_free_path_along_worst_axis_1e-16_ohm_m2": 62.1}, "ground_state": {"method": "r²SCAN", "program": "dft", "energy_above_hull_meV_per_atom": 0, "magnetic_order": "none"}, "notes_on_the_results": {"notes": ["The plasma frequency is 2.59 eV along a, 1.59 along b and 1.34 along c, with a root mean square of 1.92. On their own k-mesh, these sums have 0.29 states per eV and atom at the Fermi level.", "The resistivity times λ is 22.9 × 10⁻¹⁶ Ω m² along a, 56.7 along c and 62.1 along b, with a harmonic mean of 38.8.", "The remaining notes are on the crystal's structure and ground state.", "Learned potentials relaxed some other structures of this formula and put them higher, and DFT didn't calculate them, so one may still be lower."]}, "run_times": {"this_property": ["r²SCAN single point with band energies, 3 runs (18 atoms, 180 k-points): from 18 s (bands at 58 k-points) to 1.8 min (bands at 320 k-points) on 16 vCPUs (AMD EPYC), summing to 2.8 min.", "BoltzTraP2, band interpolation and Boltzmann transport, 2 runs (18 atoms): 3 s (6 bands, 58 irreducible k-points) and 3 s (7 bands, 140 irreducible k-points) on 4 vCPUs (Intel Xeon).", "Together these used 44 vCPU-minutes."]}}